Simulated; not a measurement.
{"formula": "MgAg6", "space_group": "R-3m", "property": "optical response and colour of a metal", "method": {"name": "r²SCAN", "program": "dft", "known_error": "In our tests on 21 metals, its reflectance near 633 nm missed the measured one by 4 percentage points in the median, but by 19 to 28 in copper, TiN and AuAl₂, and in an earlier test by 38 in VN."}, "notes": ["The spectrum is that of independent particles, without local fields or spin–orbit coupling. The free electrons' damping isn't calculated, but taken as 0.1 eV. The transitions between bands are smeared by 0.1 eV, and their lifetimes, which would smooth peaks and dips, are left out.", "A reflectance is a flat surface's at normal incidence, and the colour is that of its mirror reflection in daylight. They and ε are means over polarisations. The film is free-standing and has that mean ε, and the sunlight is AM1.5G. The sphere is far smaller than the wavelength, and a value for a range is a mean over photon energy.", "r²SCAN puts the filled d bands of Ag too high, so any transitions from them begin too low, in a true metal by some tenths of an eV.", "The lowest plasmon is taken as the first energy at which ε₁ rises through zero with an ε₂ under 2, or under 5 if that zero is sharp. The strongest peak of energy loss can lie far higher."], "structure": {"cell": {"a": 4.626, "c": 19.807}, "sites": [["Mg", "3a", 0, 0, 0], ["Ag", "6c", 0, 0, 0.1428], ["Ag", "6c", 0, 0, 0.2857], ["Ag", "6c", 0, 0, 0.4283]], "relaxed_in": "r²SCAN", "starting_structure": "a calculated one from the Alexandria database"}, "values": {"unscreened_plasma_energy_of_free_electrons_eV": 8.49, "least_unscreened_plasma_energy_over_polarisations_eV": 8.28, "polarisation_of_plasmon_and_onset": "none, as they are those of the mean ε", "lowest_plasmon_eV": 6.97, "interband_onset_eV": null, "reflectance_percent": {"450 nm": 91, "550 nm": 96, "633 nm": 96, "650 nm": 96}, "permittivity_at_633_nm": {"ε1": -19, "ε2": 1.6}, "interband_ε2": {"0.5 eV": 48, "0.75 eV": 11, "1 eV": 4.4, "1.25 eV": 2.3, "1.5 eV": 1.3, "2 eV": 0.64, "3 eV": 0.68, "5 eV": 3.6}, "plasmonic_quality_−ε1/ε2_at_633_nm": 11, "colour_CIELAB": {"L*": 98, "a*": -1, "b*": 3, "C*": 3}, "sunlight_absorbed_by_an_opaque_piece_percent": 7, "daylight_through_a_10_nm_film_percent": 55, "width_of_hyperbolic_range_eV": 0.0, "absorption_of_a_small_sphere_in_water_um2_per_um3": {"400 to 700 nm": 51, "700 to 1350 nm": 0.45}, "mean_interband_ε2_from_800_to_2500_nm": 8.8}, "ground_state": {"method": "r²SCAN", "program": "dft", "energy_above_hull_meV_per_atom": 32, "magnetic_order": "none"}, "notes_on_the_results": {"notes": ["The free electrons' plasma energy is 8.49 eV (8.6 across c and 8.3 along c). With the transitions between bands, the lowest plasmon lies at 6.97 eV, where the mean ε₁ rises through zero and ε₂, with the free electrons' part, is 1.8. By axis, the lowest plasmons are: 6.99 eV across c and 6.95 eV along c.", "Up to 8 eV, the mean ε₂ of the transitions between bands has a local peak of 4.5 at 4.3 eV. It is already over 1 at 0.3 eV, the lowest energy that is looked at, so no onset is given. But it falls under 1 higher up. Counting only energies below 5 eV, it stays there longest from 1.68 eV, and that stretch ends at 3.14 eV. A clear window, in which it stays under 1 just above the plasmon, is looked for only where the plasmon lies under 5 eV.", "Between 0.5 and 5 eV, a small sphere of it in water absorbs with its most prominent peak at 3.00 eV, where its cross-section for each volume is 337 μm² per μm³ and ε is −3.5 + 0.74i for the polarisation that absorbs most. The sphere's plasmon needs ε₁ near −3.5 and a small ε₂."]}, "run_times": {"this_property": ["r²SCAN single point with independent-particle optics (7 atoms, 500 k-points, 101 bands, k·p interpolation between the k-points): 79 s on 4 vCPUs (AMD EPYC)."]}}